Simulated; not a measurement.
{"formula": "TiCuGa", "space_group": "Cmcm", "property": "Bader charges", "method": {"name": "r²SCAN, with Bader's analysis of the density", "program": "our DFT code", "known_error": "In our tests on over 100 crystals, our DFT code's and VASP's mean charges of an element differed by 0.01 e in the median, and by about 0.3 e at most, in perchlorates, where our DFT code's match a calculation with all the electrons."}, "notes": ["A Bader charge is not an oxidation state: in a salt it's usually smaller, and in an alloy it also counts how the atoms share the space.", "Our own script averages the atoms' charges, and gives any maximum of the density on a bond between two like atoms of a non-metal or metalloid to those atoms.", "Electrons between the atoms, as in an electride, count as an atom's unless the density has a maximum there."], "caution": "The crystal's structure or ground state is in some doubt; see the notes after the results.", "values": {"mean_charges_e": {"Ti": 1.11, "Cu": -0.55, "Ga": -0.55}, "mean_basin_volumes_Å3": {"Ti": 11.2, "Cu": 14.1, "Ga": 16.9}}, "structure": {"cell": {"a": 3.923, "b": 10.912, "c": 3.945}, "sites": [["Ti", "4c", 0, 0.0908, 0.25], ["Cu", "4c", 0, 0.7511, 0.25], ["Ga", "4c", 0, 0.4027, 0.25]], "relaxed_in": "r²SCAN", "starting_structure": "a calculated one from the Alexandria database"}, "ground_state": {"method": "r²SCAN", "program": "our DFT code", "energy_above_hull_meV_per_atom": 45, "magnetic_order": "none"}, "notes_on_the_results": {"notes": ["The remaining notes are on the crystal's structure and ground state.", "The crystal lies 45 meV per atom above another structure of this formula, one built by analogy with a form of HfCuGa, in space group P6_3/mmc."]}, "run_times": {"this_property": ["Our DFT code, r²SCAN single point with Bader charges (6 atoms, 972 k-points): 24 s on 4 vCPUs (Intel Xeon)."]}}